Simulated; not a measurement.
{"formula": "FeCuZn2", "space_group": "R-3m", "property": "Bader charges", "method": {"name": "r²SCAN, with Bader's analysis of the density", "program": "our DFT code", "known_error": "In our tests on over 100 crystals, our DFT code's and VASP's mean charges of an element differed by 0.01 e in the median, and by about 0.3 e at most, in perchlorates, where our DFT code's match a calculation with all the electrons."}, "notes": ["A Bader charge is not an oxidation state: in a salt it's usually smaller, and in an alloy it also counts how the atoms share the space.", "Our own script averages the atoms' charges, and gives any maximum of the density on a bond between two like atoms of a non-metal or metalloid to those atoms.", "Electrons between the atoms, as in an electride, count as an atom's unless the density has a maximum there.", "The remaining notes are on the crystal's structure and ground state.", "r²SCAN puts the magnetic metals Cr, Fe and Co too low in energy beside many of their compounds, so one that has been made can seem unstable, most of all where that element is among its competing phases.", "r²SCAN can give a metal moments that are too large, or that the real one lacks, and can choose the wrong order."], "values": {"mean_charges_e": {"Fe": 0.05, "Cu": -0.12, "Zn": 0.04}, "mean_basin_volumes_Å3": {"Fe": 12.7, "Cu": 12.6, "Zn": 12.6}}, "structure": {"cell": {"a": 2.625, "c": 25.414}, "sites": [["Fe", "3a", 0, 0, 0], ["Cu", "3b", 0, 0, 0.5], ["Zn", "6c", 0, 0, 0.2493]], "relaxed_in": "r²SCAN", "starting_structure": "a calculated one from the Alexandria database"}, "ground_state": {"method": "r²SCAN", "program": "our DFT code", "energy_above_hull_meV_per_atom": 83, "magnetic_order": "antiferromagnetic"}, "run_times": {"this_property": ["Our DFT code, r²SCAN single point with Bader charges (8 atoms, 2,700 k-points, spin-polarised): 57 s on 16 vCPUs (AMD EPYC)."]}}